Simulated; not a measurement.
{"formula": "HfNiSn", "space_group": "F-43m", "property": "band gap", "method": {"name": "HSE06, without phonons or spin–orbit coupling, but for the values that name the coupling", "program": "dft", "known_error": "In our tests on eight compounds of Cr, Fe, Co or Ni without moments, HSE06's gap was always wider than the measured one, by 0.5 to 2.3 eV, about as much as it lay above plain r²SCAN's."}, "notes": ["The change that spin–orbit coupling makes to the gap is from HSE06 made self-consistent with it."], "caution": "The crystal's structure or ground state is in some doubt; see the notes after the results.", "values": {"band_gap_eV": 0.46, "gap_type": "indirect", "valence_top_at": "Γ", "conduction_bottom_at": "X", "least_direct_gap_eV": 1.5, "least_direct_gap_at": "X", "band_gap_with_spin_orbit_eV": 0.4, "least_direct_gap_with_spin_orbit_eV": 1.23}, "measured": ["The measured band gap is about 0.49 eV, above 200 K, from the activation of conduction, on a single crystal, taken here to be of the form with space group F-43m (Lu et al., arXiv:2012.04184, 2020).", "A measured gap includes the effects of vibrations and of spin–orbit coupling, which usually narrow it, and an optical one is lower again by the exciton's binding. Where the gap is indirect, a value that isn't said to be direct or indirect may be the lowest direct gap.", "Measured: band gap 0.22 eV (half-Heusler, approximate, undoped)."], "structure": {"cell": {"a": 6.077}, "sites": [["Hf", "4a", 0, 0, 0], ["Ni", "4c", 0.25, 0.25, 0.25], ["Sn", "4b", 0.5, 0.5, 0.5]], "relaxed_in": "r²SCAN", "starting_structure": "a calculated one from the Materials Project"}, "ground_state": {"method": "r²SCAN", "program": "dft", "energy_above_hull_meV_per_atom": 0, "band_gap_eV": 0.5, "band_gap_with_spin_orbit_eV": 0.43, "magnetic_order": "none"}, "notes_on_the_results": {"notes": ["The remaining notes are on the crystal's structure and ground state.", "Learned potentials relaxed some other structures of this formula and put them higher, and DFT didn't calculate them, so one may still be lower."]}, "run_times": {"this_property": ["HSE06 single point with band energies (3 atoms, 7×7×7 k-mesh, bands at 2 k-points): 13 s on 16 vCPUs (AMD EPYC).", "HSE06 single point (3 atoms, 4×4×4 k-mesh): 6 s on 16 vCPUs (AMD EPYC).", "HSE06+SOC single point (3 atoms, 4×4×4 k-mesh): 20 s on 16 vCPUs (AMD EPYC).", "Together these used 10 vCPU-minutes."]}}